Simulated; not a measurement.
{"formula": "Cr3RuRh2", "space_group": "P4/mmm", "property": "Bader charges", "method": {"name": "r²SCAN, with Bader's analysis of the density", "program": "our DFT code", "known_error": "In our tests on over 100 crystals, our DFT code's and VASP's mean charges of an element differed by 0.01 e in the median, and by about 0.3 e at most, in perchlorates, where our DFT code's match a calculation with all the electrons."}, "notes": ["A Bader charge is not an oxidation state: in a salt it's usually smaller, and in an alloy it also counts how the atoms share the space.", "Our own script averages the atoms' charges, and gives any maximum of the density on a bond between two like atoms of a non-metal or metalloid to those atoms.", "Electrons between the atoms, as in an electride, count as an atom's unless the density has a maximum there.", "The remaining notes are on the crystal's structure and ground state.", "r²SCAN puts the magnetic metals Cr, Fe and Co too low in energy beside many of their compounds, so one that has been made can seem unstable, most of all where that element is among its competing phases.", "r²SCAN can give a metal moments that are too large, or that the real one lacks, and can choose the wrong order.", "r²SCAN's large moments on Cr made several metals' volumes over 5% too large in our tests."], "values": {"mean_charges_e": {"Cr": 0.78, "Ru": -0.73, "Rh": -0.8}, "mean_basin_volumes_Å3": {"Cr": 10.4, "Ru": 16.6, "Rh": 16.7}}, "structure": {"cell": {"a": 2.714, "c": 11.007}, "sites": [["Cr", "1a", 0, 0, 0], ["Cr", "2g", 0, 0, 0.3341], ["Ru", "1d", 0.5, 0.5, 0.5], ["Rh", "2h", 0.5, 0.5, 0.1677]], "relaxed_in": "r²SCAN", "starting_structure": "a calculated one from the Alexandria database"}, "ground_state": {"method": "r²SCAN", "program": "our DFT code", "energy_above_hull_meV_per_atom": 66, "magnetic_order": "antiferromagnetic"}, "run_times": {"this_property": ["Our DFT code, r²SCAN single point with Bader charges (12 atoms, 588 k-points, spin-polarised): 35 s on 16 vCPUs (Intel Xeon)."]}}